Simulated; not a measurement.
{"formula": "Zr2Co2Zn", "space_group": "Immm", "property": "magnetic moments under pressure", "method": {"name": "r²SCAN, from cells of slightly less and more volume with the shape and atoms relaxed, at 0 K", "program": "dft", "known_error": "In our tests of r²SCAN on three strongly magnetic metals, the net moment's fall with pressure was within 12% of the measured one in two of them, but three times too small in YFe₂, and in 29 crystals whose d ln m/d ln V was 1 or more, another meta-GGA found no magnetic order in half, and typically differed by a factor of two in the rest."}, "notes": ["The remaining notes are on the crystal's structure and ground state.", "r²SCAN puts the magnetic metals Cr, Fe and Co too low in energy beside many of their compounds, so one that has been made can seem unstable, most of all where that element is among its competing phases.", "r²SCAN can give a metal moments that are too large, or that the real one lacks, and can choose the wrong order."], "structure": {"cell": {"a": 4.124, "b": 5.141, "c": 7.472}, "sites": [["Zr", "4i", 0, 0, 0.2911], ["Co", "4g", 0, 0.282, 0], ["Zn", "2b", 0, 0.5, 0.5]], "relaxed_in": "r²SCAN", "starting_structure": "a calculated one from the Open Quantum Materials Database"}, "values": {"log_moment_slope_with_log_volume": 2.63, "hydrostatic_bulk_modulus_GPa": 140}, "ground_state": {"method": "r²SCAN", "program": "dft", "energy_above_hull_meV_per_atom": 40, "magnetic_order": "antiferromagnetic"}, "notes_on_the_results": {"notes": ["With 2% less and more volume (steps of 0.02 in ln V), and the shape and atoms relaxed, in the same magnetic order, the pressure changes by +2.92 and −2.69 GPa, which is a bulk modulus of 140 GPa. Each 1% of volume changes a by 0.33%, b by 0.33% and c by 0.34%.", "The integral of the spin density's size, which is 0.49 μB per atom, changes by −5.20% when squeezed and by +5.34% when stretched, so d ln m/d ln V is 2.63."]}, "run_times": {"this_property": ["r²SCAN relaxation in a fixed cell, 6 runs (10 atoms, 540 k-points, spin-polarised): from 17 s (1 step) to 30 s (4 steps) on 16 vCPUs (AMD EPYC), summing to 2.2 min."]}}